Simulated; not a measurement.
{"formula": "Sc4MgRhIr2", "space_group": "R-3m", "property": "plasma frequency and Fermi velocity", "method": {"name": "r²SCAN", "program": "The DFT code and BoltzTraP2 26.3.1", "known_error": "In our tests on 28 metals, its plasma frequencies missed the measured ones by 13% in the median and were mostly too high, most of all in the magnets Fe and FeSn, at 1.7 and 2.6 times the measured."}, "notes": ["BoltzTraP2 interpolated the bands from 144 irreducible k-points. The sums over the Fermi surface are at 300 K, without spin–orbit coupling. The plasma frequency is Drude's, unscreened. All electrons are taken to have one mean free path λ, which isn't calculated. Correlations that make electrons heavier are left out."], "structure": {"cell": {"a": 4.61, "c": 22.766}, "sites": [["Sc", "6c", 0, 0, 0.129], ["Sc", "6c", 0, 0, 0.38], ["Mg", "3a", 0, 0, 0], ["Rh", "3b", 0, 0, 0.5], ["Ir", "6c", 0, 0, 0.2521]], "relaxed_in": "r²SCAN", "starting_structure": "a calculated one from the Alexandria database"}, "values": {"plasma_frequency_eV": 3.58, "rms_fermi_velocity_1e5_m_per_s": 5.31, "resistivity_times_mean_free_path_1e-16_ohm_m2": 20.8, "lowest_plasma_frequency_eV": 3.3, "highest_plasma_frequency_eV": 3.71, "resistivity_times_mean_free_path_along_best_axis_1e-16_ohm_m2": 19.8, "resistivity_times_mean_free_path_along_worst_axis_1e-16_ohm_m2": 23.2}, "ground_state": {"method": "r²SCAN", "program": "dft", "energy_above_hull_meV_per_atom": 0, "magnetic_order": "none"}, "notes_on_the_results": {"notes": ["The plasma frequency is 3.71 eV in the ab plane and 3.30 along c, with a root mean square of 3.58. On their own k-mesh, these sums have 0.30 states per eV and atom at the Fermi level.", "The resistivity times λ is 19.8 × 10⁻¹⁶ Ω m² in the ab plane and 23.2 along c, with a harmonic mean of 20.8."]}, "run_times": {"this_property": ["r²SCAN single point with band energies, 2 runs (8 atoms, 392 k-points): 14 s (bands at 58 k-points) and 17 s (bands at 144 k-points) on 4 vCPUs (AMD EPYC).", "r²SCAN single point with band energies (8 atoms, 392 k-points, bands at 320 k-points): 13 s on 16 vCPUs (AMD EPYC).", "BoltzTraP2, band interpolation and Boltzmann transport, 2 runs (8 atoms, 3 bands): 4 s (58 irreducible k-points) and 4 s (144 irreducible k-points) on 4 vCPUs (AMD EPYC).", "Together these used 6.1 vCPU-minutes."]}}